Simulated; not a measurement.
{"material": "amorphous SiO₂/largely crystalline HfO₂ with an oxide layer of 50% Tm and 50% Y", "family": "dipole layers between amorphous silica and largely crystalline hafnia", "design": {"dopant": "Y", "codopant": "Tm", "share": 50}, "added_cations_1e14_per_cm2": {"Tm": 3.63, "Y": 3.63}, "method": "Learned potentials made this structure. NEP89 quenched the two films, and PET-MAD relaxed them, and then, with every mass set to 25 u, melted the middle of the stack at 5000 K, held it at 3200 K for 4.5 ps, cooled it to 1400 K in 9 ps and then to 100 K, and relaxed it. r²SCAN in our DFT code at 500 eV (PAW, Γ point, dipole correction) then relaxed it for up to 12 steps, towards 0.12 eV/Å. Atoms tagged 0 stayed where the potentials put them, and those tagged 2 moved as one body. The undoped stacks' and crystalline oxides' values were calculated beforehand in our DFT code, with the same PAW files. A threshold shift is the vacuum step of a blank, which is the same stack with a layer of HfO₂, less this stack's. The learned potential is poor for open 4f shells, so it melted Lu in place of Tm, and only the DFT relaxation tells the two apart. There Tm is trivalent, with its 4f electrons held in the core, so their levels are left out of the gap.", "check_against_measurements": "This method missed its check: for six elements, differences between mean shifts were 0.32 V off, where 0.25 was allowed and predicting no change gives 0.44. That supports a large change's direction, and not its size. The other quantities are unchecked. No measured shift was compared for Tm. Measured with Y alone, in other stacks: −0.14 V for 0.1 nm of its oxide, and −0.22 V for 0.7 nm (Zheng et al., IEEE Transactions on Electron Devices, 2022).", "limits": "There is no silicon channel, gate metal or fixed charge, and the layer was put at the interface by hand. The potentials have no explicit long-range electrostatics. PET-MAD's energies favour large dipoles more than r²SCAN's do, so it probably exaggerates differences between layers. The slab's free faces can set its gap. The melt's height is fixed by an assumed volume for each oxide, which the added thickness mostly repeats.", "note": "This is one small glass. Its step scatters from glass to glass by 0.6 to 1.2 V, depending on the layer, so only the mean of many is a prediction. A state's shares are as our DFT code divides it among the atoms, and another division would give other shares.", "caution": "Some of these results are doubtful; see the notes after them.", "zero_of_the_shifts": "The blank only adds HfO₂ to HfO₂, which should shift nothing, yet its vacuum step lies 0.26 ± 0.05 V from that of the stack with no layer, for an unknown cause. So the zero of these shifts is unsure by about that much, and those from the blank were mostly more negative than the measured ones.", "threshold_shift_of_all_cells_V": {"mean": -0.305, "standard_error": 0.077, "cells": 127, "mean_from_the_stack_with_no_layer": -0.043}, "r2SCAN": {"vacuum_step_hafnia_less_silica_eV": -2.032, "slab_gap_eV": 3.714, "highest_filled_state_shares": {"O": 0.94, "Si": 0.01, "Hf": 0.02, "Y": 0.01, "Tm": 0.02}, "lowest_empty_state_shares": {"O": 0.48, "Si": 0.01, "Hf": 0.42, "Y": 0.05, "Tm": 0.04}, "threshold_shift_V": 0.256, "largest_force_left_eV_per_angstrom": 0.082, "dopants": {"Tm": {"effective_coordination_number": 5.77, "oxygen_bond_angstrom": 2.251, "share_of_its_oxygens_on_Si": 0.59, "share_of_its_oxygens_on_Hf": 0.41}, "Y": {"effective_coordination_number": 5.64, "oxygen_bond_angstrom": 2.3, "share_of_its_oxygens_on_Si": 0.5, "share_of_its_oxygens_on_Hf": 0.5}}, "Si_O_Si_bridges": 40, "oxygens_on_one_Si": 17, "O_O_bonds": 0}, "structure_from_the_learned_potentials": {"cell_angstrom": [10.5, 10.5, 30.0], "elements": "O O Si O Si Si Si O O O O Si O O O O O O O Si O Si O Si O Si Si O O Si O Si O O O O O Si O O Si O Si Si O O Si O O O O Si Si O O O Si O Si O O O O O O O O Si O Si Si O O O O O Hf O O Hf Hf Hf O O Hf O O O O O Hf O O Hf Hf Hf Hf O O O O O Hf O Hf O O O Hf O O O O O O O Hf Hf Hf Hf Hf O Hf Hf O O O O O O Hf O O Hf O O O Hf O O Hf O O O Y Y O O O Y O O Y O Tm O Tm O Tm Tm O O O O", "tags": "10101110010010010110101010010010010000111011101000000100111001110110001011212111111121122221121212111121122121122222111111212111111121111221111111111111111111111111", "positions_angstrom": [[3.39, 1.215, 10.254], [4.858, 1.587, 7.921], [4.971, 6.803, 9.824], [4.294, 5.002, 6.999], [0.324, 5.166, 11.589], [2.5, 1.852, 11.464], [1.63, 8.123, 15.59], [9.667, 4.363, 6.404], [8.791, 8.791, 8.547], [1.781, 5.758, 11.158], [9.619, 6.216, 8.067], [8.195, 3.984, 7.024], [4.302, 5.716, 10.817], [8.882, 0.385, 5.452], [7.023, 5.058, 6.668], [10.062, 6.298, 12.586], [2.601, 3.229, 6.188], [2.803, 1.273, 12.947], [7.488, 4.802, 11.122], [2.325, 1.642, 6.288], [0.474, 7.972, 20.488], [7.65, 1.052, 6.298], [6.204, 9.566, 12.805], [9.894, 7.629, 8.803], [5.786, 6.986, 13.29], [5.708, 5.776, 7.256], [1.197, 8.036, 6.528], [10.46, 9.026, 12.794], [0.794, 8.129, 8.125], [0.125, 5.529, 6.973], [5.759, 7.879, 10.76], [8.999, 10.402, 8.553], [2.305, 1.253, 7.892], [3.326, 5.001, 13.241], [0.942, 1.291, 5.546], [7.701, 0.554, 7.85], [5.988, 5.991, 8.844], [3.509, 1.893, 8.798], [9.436, 1.071, 12.807], [8.037, 7.749, 12.233], [3.126, 4.982, 11.621], [0.524, 9.231, 5.675], [6.404, 8.072, 12.251], [6.099, 10.269, 14.278], [0.59, 3.952, 12.585], [8.339, 3.732, 8.621], [3.186, 7.917, 18.28], [3.242, 3.494, 8.808], [4.696, 9.592, 7.364], [5.389, 7.23, 6.594], [7.774, 2.646, 6.245], [4.857, 0.524, 6.663], [4.173, 8.086, 7.272], [9.995, 4.817, 10.272], [3.883, 7.493, 8.766], [3.593, 0.827, 5.679], [8.549, 4.053, 10.203], [1.994, 7.005, 14.497], [9.706, 7.866, 12.018], [1.544, 5.079, 7.633], [6.196, 0.616, 5.765], [8.831, 2.61, 10.873], [3.054, 3.373, 11.416], [10.033, 7.636, 10.426], [0.556, 6.672, 5.907], [9.324, 0.264, 10.107], [7.529, 10.157, 15.126], [10.387, 0.167, 6.032], [2.803, 8.039, 6.411], [2.924, 4.26, 7.403], [9.743, 1.363, 11.234], [10.269, 0.291, 7.643], [4.997, 2.692, 21.234], [8.422, 0.842, 21.652], [6.038, 4.449, 22.724], [4.352, 1.805, 16.241], [1.763, 6.195, 23.701], [4.979, 6.203, 21.267], [8.148, 4.854, 17.81], [1.453, 6.174, 20.034], [6.654, 4.684, 16.338], [6.387, 9.151, 18.368], [3.071, 4.553, 15.768], [8.475, 8.033, 21.761], [9.448, 0.947, 23.479], [7.674, 2.719, 20.02], [0.392, 1.064, 20.407], [6.036, 0.948, 22.731], [8.234, 2.696, 23.825], [3.092, 7.947, 23.662], [6.926, 6.201, 22.106], [0.906, 1.492, 11.229], [3.014, 4.429, 19.864], [1.763, 9.692, 23.704], [4.033, 7.95, 21.822], [6.926, 2.698, 22.106], [1.594, 2.693, 19.896], [8.232, 6.191, 23.821], [4.82, 7.983, 18.344], [7.778, 6.224, 20.187], [8.099, 8.061, 17.764], [9.906, 9.761, 18.939], [9.45, 4.447, 23.466], [9.934, 2.582, 18.582], [5.919, 1.851, 17.543], [3.088, 0.945, 23.652], [0.011, 2.689, 22.762], [4.934, 9.587, 15.163], [6.926, 9.699, 22.109], [8.417, 4.394, 21.748], [2.477, 6.15, 21.829], [8.231, 9.693, 23.832], [0.01, 6.194, 22.765], [0.01, 9.693, 22.774], [6.035, 7.949, 22.733], [0.723, 4.442, 24.539], [4.026, 4.435, 21.792], [3.982, 0.961, 21.766], [9.313, 6.278, 16.871], [8.858, 4.471, 19.693], [0.388, 2.8, 16.64], [2.019, 2.991, 17.89], [9.448, 7.947, 23.474], [9.039, 7.931, 19.783], [3.09, 4.449, 23.651], [2.95, 7.895, 20.005], [3.045, 7.983, 16.503], [2.479, 9.689, 21.836], [5.061, 0.086, 18.053], [5.046, 5.821, 16.774], [3.582, 4.604, 17.692], [4.954, 9.705, 21.258], [0.722, 0.947, 24.548], [8.954, 1.071, 19.617], [7.655, 0.485, 18.002], [1.486, 2.537, 14.99], [10.043, 6.312, 18.858], [1.762, 2.694, 23.699], [0.722, 7.941, 24.546], [7.335, 9.355, 20.076], [1.449, 9.819, 20.027], [5.346, 3.663, 18.061], [0.117, 7.868, 16.256], [2.499, 2.768, 21.825], [4.109, 2.816, 14.31], [7.566, 5.41, 13.202], [0.043, 4.749, 16.288], [2.874, 1.001, 19.991], [5.947, 1.377, 13.953], [1.26, 4.862, 14.375], [7.852, 6.166, 15.55], [2.467, 6.356, 18.227], [9.148, 9.811, 16.586], [8.552, 3.868, 14.189], [3.521, 10.329, 16.498], [5.711, 4.484, 14.521], [8.094, 1.917, 14.379], [9.855, 1.217, 15.785], [0.832, 0.563, 13.731], [4.26, 6.321, 14.776], [0.378, 4.398, 20.301], [7.13, 2.664, 16.262], [1.656, 9.738, 15.263], [2.315, 9.401, 18.237]]}, "structure_after_r2SCAN": {"cell_angstrom": [10.5, 10.5, 30.0], "elements": "O O Si O Si Si Si O O O O Si O O O O O O O Si O Si O Si O Si Si O O Si O Si O O O O O Si O O Si O Si Si O O Si O O O O Si Si O O O Si O Si O O O O O O O O Si O Si Si O O O O O Hf O O Hf Hf Hf O O Hf O O O O O Hf O O Hf Hf Hf Hf O O O O O Hf O Hf O O O Hf O O O O O O O Hf Hf Hf Hf Hf O Hf Hf O O O O O O Hf O O Hf O O O Hf O O Hf O O O Y Y O O O Y O O Y O Tm O Tm O Tm Tm O O O O", "tags": "10101110010010010110101010010010010000111011101000000100111001110110001011212111111121122221121212111121122121122222111111212111111121111221111111111111111111111111", "positions_angstrom": [[3.415, 1.166, 10.232], [4.858, 1.587, 7.921], [4.947, 6.77, 9.806], [4.294, 5.002, 6.999], [0.305, 5.142, 11.55], [2.514, 1.772, 11.442], [1.616, 8.002, 15.456], [9.667, 4.363, 6.404], [8.791, 8.791, 8.547], [1.764, 5.726, 11.133], [9.619, 6.216, 8.067], [8.195, 3.984, 7.024], [4.278, 5.648, 10.754], [8.882, 0.385, 5.452], [7.023, 5.058, 6.668], [10.036, 6.242, 12.566], [2.601, 3.229, 6.188], [2.838, 1.189, 12.911], [7.467, 4.75, 11.104], [2.325, 1.642, 6.288], [0.431, 7.772, 20.356], [7.65, 1.052, 6.298], [6.183, 9.501, 12.73], [9.894, 7.629, 8.803], [5.784, 6.916, 13.258], [5.708, 5.776, 7.256], [1.197, 8.036, 6.528], [10.409, 8.952, 12.84], [0.794, 8.129, 8.125], [0.125, 5.529, 6.973], [5.73, 7.834, 10.745], [8.999, 10.402, 8.553], [2.305, 1.253, 7.892], [3.337, 4.929, 13.17], [0.942, 1.291, 5.546], [7.701, 0.554, 7.85], [5.988, 5.991, 8.844], [3.509, 1.893, 8.798], [9.418, 1.005, 12.76], [8.019, 7.681, 12.203], [3.104, 4.921, 11.561], [0.524, 9.231, 5.675], [6.394, 7.999, 12.217], [6.048, 10.176, 14.204], [0.552, 3.898, 12.511], [8.339, 3.732, 8.621], [3.165, 7.739, 18.112], [3.242, 3.494, 8.808], [4.696, 9.592, 7.364], [5.389, 7.23, 6.594], [7.774, 2.646, 6.245], [4.857, 0.524, 6.663], [4.173, 8.086, 7.272], [9.973, 4.837, 10.235], [3.883, 7.493, 8.766], [3.593, 0.827, 5.679], [8.551, 4.04, 10.188], [1.994, 6.912, 14.344], [9.677, 7.809, 12.013], [1.544, 5.079, 7.633], [6.196, 0.616, 5.765], [8.889, 2.612, 10.855], [2.994, 3.313, 11.375], [10.042, 7.631, 10.428], [0.556, 6.672, 5.907], [9.313, 0.248, 10.101], [7.462, 10.021, 15.063], [10.387, 0.167, 6.032], [2.803, 8.039, 6.411], [2.924, 4.26, 7.403], [9.752, 1.34, 11.211], [10.269, 0.291, 7.643], [4.939, 2.472, 21.055], [8.36, 0.629, 21.471], [5.976, 4.231, 22.542], [4.344, 1.739, 16.192], [1.701, 5.977, 23.519], [4.927, 5.985, 21.085], [8.148, 4.686, 17.666], [1.414, 5.983, 19.855], [6.636, 4.538, 16.238], [6.376, 8.97, 18.155], [3.072, 4.419, 15.645], [8.412, 7.835, 21.589], [9.386, 0.728, 23.297], [7.59, 2.5, 19.827], [0.348, 0.877, 20.256], [5.974, 0.73, 22.549], [8.172, 2.478, 23.643], [3.031, 7.729, 23.48], [6.864, 5.983, 21.924], [0.919, 1.395, 11.244], [2.968, 4.231, 19.693], [1.701, 9.474, 23.522], [3.981, 7.732, 21.649], [6.865, 2.479, 21.924], [1.546, 2.492, 19.732], [8.17, 5.972, 23.639], [4.799, 7.834, 18.199], [7.744, 6.013, 20.034], [8.116, 7.876, 17.608], [9.887, 9.566, 18.802], [9.388, 4.229, 23.284], [9.879, 2.423, 18.447], [5.932, 1.722, 17.498], [3.027, 0.726, 23.47], [-0.05, 2.47, 22.58], [4.85, 9.515, 15.052], [6.864, 9.48, 21.927], [8.353, 4.156, 21.569], [2.43, 5.943, 21.655], [8.17, 9.474, 23.65], [-0.051, 5.976, 22.583], [-0.052, 9.474, 22.592], [5.974, 7.73, 22.551], [0.661, 4.224, 24.357], [3.97, 4.221, 21.616], [3.921, 0.743, 21.591], [9.292, 6.131, 16.738], [8.833, 4.263, 19.529], [0.339, 2.666, 16.503], [1.967, 2.788, 17.735], [9.386, 7.729, 23.292], [9.002, 7.736, 19.626], [3.029, 4.23, 23.469], [2.908, 7.696, 19.832], [3.042, 7.828, 16.352], [2.424, 9.482, 21.664], [5.065, -0.066, 17.915], [5.024, 5.665, 16.698], [3.579, 4.413, 17.564], [4.894, 9.49, 21.094], [0.661, 0.729, 24.366], [8.922, 0.884, 19.452], [7.667, 0.292, 17.854], [1.445, 2.419, 14.883], [10.019, 6.123, 18.724], [1.7, 2.475, 23.517], [0.66, 7.723, 24.364], [7.259, 9.123, 19.895], [1.389, 9.617, 19.861], [5.345, 3.527, 17.999], [0.118, 7.701, 16.119], [2.448, 2.556, 21.654], [4.11, 2.737, 14.232], [7.549, 5.324, 13.177], [0.047, 4.621, 16.18], [2.828, 0.8, 19.81], [5.92, 1.284, 13.894], [1.262, 4.772, 14.296], [7.803, 6.065, 15.459], [2.443, 6.177, 18.054], [9.151, 9.634, 16.417], [8.52, 3.764, 14.194], [3.476, 10.272, 16.416], [5.704, 4.375, 14.43], [8.061, 1.799, 14.317], [9.836, 1.058, 15.658], [0.82, 0.481, 13.66], [4.242, 6.24, 14.705], [0.343, 4.203, 20.156], [7.116, 2.516, 16.197], [1.622, 9.624, 15.192], [2.272, 9.215, 18.086]]}, "notes_on_the_results": {"known_limit": "Where our DFT code holds a lanthanide's 4f shell in the core, it uses pslibrary's PAW files with an added f projector. That projector was set by agreement with VASP, so a repeat in VASP isn't wholly independent. "}, "run_times": ["melt and quench of 2 cells with the learned potential PET-MAD, 64 runs (164 atoms): 2,358 to 5,002 s each on 4 vCPUs (AMD EPYC, Intel Xeon).", "r²SCAN relaxation in our DFT code, 128 runs (164 atoms): 153 to 1,364 s each on 16 vCPUs (AMD EPYC, Intel Xeon).", "HSE06 single point in our DFT code, 4 runs (164 atoms): 832 to 1,126 s each on 16 vCPUs (AMD EPYC, Intel Xeon)."]}